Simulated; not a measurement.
{"formula": "Nb4GaSnC2", "space_group": "P-6m2", "property": "relaxed structure and formation energy", "method": {"name": "r²SCAN", "program": "dft", "known_error": "On alloys and other crystals with few anions or none in our tests, it missed measured formation enthalpies by 0.05 eV per atom and volumes by 1.5% on average. Its competing phases and elements may have used any of our builds. Put on one zero, their energies agreed within 0.13 meV per atom in nine of ten, but about one magnetic run in fifty ended in another state."}, "notes": ["A learned potential took the relaxation's first steps, and DFT finished it. No distortion of lower symmetry was looked for, except any that an order of spins or orbitals brings, so the crystal may be unstable against one.", "The values with spin–orbit coupling rest on a further run, with no atom moved. All the others leave it out.", "The hull is built from a list of measured and predicted phases of these elements, in the same method. Most of those were relaxed by a learned potential and then loosely by DFT, which in a few left the potential's cell as it was.", "In our tests the cohesive energies of 22 transition metals missed by 0.4 eV per atom on average, and a compound carries its elements' errors in proportion.", "The states at the Fermi level are averaged over about 0.1 eV.", "A label such as Nb1 counts that element's sites, in the structure's order.", "Our list of phases has no other structure of this formula, so none was compared.", "r²SCAN puts grey tin, the reference for Sn, about 0.1 eV per atom too far below white tin, the metal (against the real difference in Mehl et al., arXiv:2010.07168). So a metal's formation energy can be about 0.1 eV too high for each Sn atom, as our fit to measured intermetallics also finds, with a wide scatter. That changes its energy above the hull only where elemental Sn is a competing phase."], "structure": {"cell": {"a": 3.198, "c": 13.68}, "sites": [["Nb", "2g", 0, 0, 0.3294], ["Nb", "2h", "1/3", "2/3", 0.1561], ["Ga", "1a", 0, 0, 0], ["Sn", "1d", "1/3", "2/3", 0.5], ["C", "2i", "2/3", "1/3", 0.2426]], "relaxed_in": "r²SCAN", "before_relaxation": {"source": "a calculated one from the Open Quantum Materials Database", "space_group": "P-6m2", "cell": {"a": 3.213, "c": 13.758}, "sites": [["Nb", "2g", 0, 0, 0.3296], ["Nb", "2h", "1/3", "2/3", 0.1565], ["Ga", "1a", 0, 0, 0], ["Sn", "1d", "1/3", "2/3", 0.5], ["C", "2i", "2/3", "1/3", 0.243]]}}, "values": {"formation_energy_eV_per_atom": -0.536, "energy_above_hull_meV_per_atom": 9, "cohesive_energy_eV_per_atom": 6.42, "band_gap_eV": 0.0, "states_at_fermi_level_per_eV_per_atom": 0.45, "unenhanced_sommerfeld_coefficient_mJ_per_K2_per_mol_of_atoms": 1.05, "density_g_per_cm3": 8.0, "volume_Å3_per_atom": 15.15, "magnetic_order": "none", "formation_energy_with_spin_orbit_eV_per_atom": -0.537, "band_gap_with_spin_orbit_eV": 0.0, "states_at_fermi_level_with_spin_orbit_per_eV_per_atom": 0.44, "dimensions_of_bonding": 3, "is_polar": false, "nearest_neighbours_Å": {"Nb–C": 2.19, "Nb–Ga": 2.82, "Nb–Sn": 2.98}, "neighbours": {"Nb1": "3 C at 2.20 Å, 3 Sn at 2.98 Å and 9 Nb (3 at 3.00 and 6 at 3.20 Å)", "Nb2": "3 C at 2.19 Å, 3 Ga at 2.82 Å and 9 Nb (3 at 3.00 and 6 at 3.20 Å)", "Ga": "6 Nb at 2.82 Å and 6 Ga at 3.20 Å [anticuboctahedron]", "Sn": "6 Nb at 2.98 Å and 6 Sn at 3.20 Å [anticuboctahedron]", "C": "6 Nb (3 at 2.19 and 3 at 2.20 Å) [CNb₆ octahedron, angles 86 to 94°]"}, "lowest_mixture_of_other_formulas": [{"formula": "Nb2GaC", "space_group": "P6_3/mmc", "share_of_atoms": 0.5, "formation_energy_eV_per_atom": -0.604, "structure_is_from": "the Materials Project"}, {"formula": "Nb2SnC", "space_group": "P6_3/mmc", "share_of_atoms": 0.5, "formation_energy_eV_per_atom": -0.486, "structure_is_from": "the Materials Project"}], "energy_above_that_mixture_meV_per_atom": 9}, "notes_on_the_results": {"notes": ["Through its 3 C, each Nb shares edges with 3 Nb, and corners with 9 Nb (Nb–C–Nb 94 to 180°). That count leaves out Ga and Sn.", "The formation energy is relative to bcc Nb, α-Ga, grey Sn and graphite.", "No lower state came from starting with parallel or opposed spins."]}, "run_times": {"relaxation_and_ground_state": ["The learned potential PET-MAD, first guess at the structure, which DFT may not use (8 atoms): 11 s on 4 vCPUs (AMD EPYC).", "r²SCAN single point, 11 runs: from 9 s (8 atoms, 432 k-points, light settings) to 30 s (16 atoms, 242 k-points, spin-polarised, light settings) on 4 vCPUs (AMD EPYC), summing to 2.6 min.", "r²SCAN single point, 2 runs (16 atoms, spin-polarised, light settings): 17 s (216 k-points) and 24 s (288 k-points) on 16 vCPUs (AMD EPYC).", "r²SCAN relaxation (8 atoms, 432 k-points, 4 steps): 16 s on 4 vCPUs (AMD EPYC).", "r²SCAN relaxation (8 atoms, 1,024 k-points, 5 steps): 11 s on 16 vCPUs (AMD EPYC).", "r²SCAN single point with band energies (8 atoms, 432 k-points, bands at 164 k-points): 22 s on 4 vCPUs (AMD EPYC).", "r²SCAN single point with density of states (8 atoms, 243 k-points, 1,944-point k-mesh for the density of states): 16 s on 4 vCPUs (AMD EPYC).", "r²SCAN+SOC single point with density of states (8 atoms, 243 k-points, 1,944-point k-mesh for the density of states): 21 s on 16 vCPUs (AMD EPYC).", "Together these used 34 vCPU-minutes."]}}